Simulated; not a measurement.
{"formula": "Cs3VCl7", "space_group": "P4/mbm", "property": "magnetic ground state among collinear orders", "method": {"name": "r²SCAN+U+rVV10 (U = 1 eV on V)", "program": "dft", "known_error": "On oxides and halides with a U in our tests, it told rightly whether a magnet has a net moment or is an antiferromagnet in 158 of 184, missed measured ordered moments by 0.3 μB on average, and gave an order to 10 of 11 that really have none. Its competing phases and elements may have used any of our builds. Put on one zero, their energies agreed within 0.13 meV per atom in nine of ten, but about one magnetic run in fifty ended in another state."}, "notes": ["The moments are spins alone, and a site's is that within a sphere whose radius is about 0.4 of its atom's shortest bond.", "In our tests on five chlorides and bromides, the gap in r²SCAN with a U was up to 1.5 eV too narrow.", "A U can give moments to a compound with one d electron that really has none, as it does the metal SrVO₃, and VO₂, whose ions really pair."], "caution": "Some of these results are doubtful; see the notes after them.", "structure": {"cell": {"a": 9.83, "c": 7.112}, "sites": [["Cs", "2a", 0, 0, 0], ["Cs", "4h", 0.1789, 0.6789, 0.5], ["V", "2d", 0, 0.5, 0], ["Cl", "2b", 0, 0, 0.5], ["Cl", "4g", 0.1671, 0.6671, 0], ["Cl", "8k", 0.3829, 0.8829, 0.2299]], "relaxed_in": "r²SCAN+U+rVV10 (U = 1 eV on V)", "starting_structure": "a calculated one from the Alexandria database"}, "values": {"magnetic_order": "ferromagnetic", "kind_of_order_is_decided_in_this_method": false, "net_moment_μB_per_formula_unit": 1.0, "magnetisation_T": 0.034, "site_moments_μB": {"V": 0.97}, "list_of_orders": [{"order": "spins opposed in all of the V–V pairs at 6.95 Å and all at 7.11 Å", "energy_meV_per_magnetic_atom": -0.1}, {"order": "spins opposed in half of the V–V pairs at 6.95 Å and all at 7.11 Å", "energy_meV_per_magnetic_atom": -0.1}, {"order": "spins opposed in all of the V–V pairs at 6.95 Å and none at 7.11 Å", "energy_meV_per_magnetic_atom": -0.1}, {"order": "spins opposed in half of the V–V pairs at 6.95 Å and none at 7.11 Å", "energy_meV_per_magnetic_atom": 0.0}, {"order": "parallel spins", "energy_meV_per_magnetic_atom": 0}]}, "ground_state": {"method": "r²SCAN+U+rVV10", "program": "dft", "energy_above_hull_meV_per_atom": 31}, "notes_on_the_results": {"notes": ["By their coarse meshes of k-points, the list's energies can be several meV off.", "The lowest orders that were compared lie within 1 meV per magnetic atom of each other, so in this method the crystal would order only below about 10 K, if at all, unless other pairs of spins couple more strongly.", "The magnetic order is undecided, since the lowest states are too close to rank with confidence. One of them has opposed spins and no net moment, and the values are for another.", "No state is clearly lower than this one, of those found from seven collinear starts. The list's distances and energies, per V, are from rougher runs with fewer k-points, on the structure relaxed from parallel spins. With the two compared states relaxed and with the full k-points, the lowest of them lies 0.1 meV per V below this state, which is too little to count. In the rougher runs, an opposed order at −0.1 meV per V has a gap in r²SCAN+U+rVV10 that is 0.13 eV wider than parallel spins'. The list leaves out further states, from 0.0 up.", "The electrons with a U may settle in several states, and this is the lowest that a search found in this cell. The orbitals with a U have less symmetry than the starting structure, and the atoms were free to follow."]}}